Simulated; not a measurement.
{"formula": "Pb2Mn2CrO9", "space_group": "P-1", "property": "magnetic ground state among collinear orders", "method": {"name": "r²SCAN+U (U = 1.7 eV on Mn and 1 eV on Cr)", "program": "dft", "known_error": "On oxides and halides with a U in our tests, it told rightly whether a magnet has a net moment or is an antiferromagnet in 158 of 184, missed measured ordered moments by 0.3 μB on average, and gave an order to 10 of 11 that really have none. Its competing phases and elements may have used one too. Put on one zero, their energies agreed within 0.13 meV per atom in nine of ten, but about one magnetic run in fifty ended in another state."}, "notes": ["The moments are spins alone, and a site's is that within a sphere whose radius is about 0.4 of its atom's shortest bond.", "A label such as Mn1 counts that element's sites, in the structure's order.", "The values with spin–orbit coupling rest on a further run, with no atom moved and the spins started along c. All the others leave it out.", "In our tests on oxides, the gap in r²SCAN with a U missed measured ones by 0.5 eV on average, and was about as often too wide as too narrow."], "caution": "Some of these results are doubtful; see the notes after them.", "values": {"magnetic_order": "ferromagnetic", "kind_of_order_is_decided_in_this_method": false, "net_moment_μB_per_formula_unit": 6.0, "magnetisation_T": 0.38, "site_moments_μB": {"Mn1": 2.6, "Mn2": 2.6, "O2": -0.04, "O6": -0.04}, "with_spin_orbit": {"sizes_of_spin_moments_μB": {"Mn": 2.6}, "net_spin_moment_μB_per_formula_unit": 5.99}, "without_it_on_the_same_k_points": {"sizes_of_spin_moments_μB": {"Mn": 2.6}, "net_spin_moment_μB_per_formula_unit": 6.0}, "list_of_orders": [{"order": "spins opposed in all of the Mn1–Mn1 pairs at 2.80 Å, none of the Mn1–Mn2 pairs at 2.89 Å and none at 10.23 Å", "energy_meV_per_magnetic_atom": -0.1}, {"order": "spins opposed in all of the Mn1–Mn1 pairs at 2.80 Å, none of the Mn1–Mn2 pairs at 2.89 Å and all at 10.23 Å", "energy_meV_per_magnetic_atom": -0.1}, {"order": "parallel spins", "energy_meV_per_magnetic_atom": 0}]}, "structure": {"cell": {"a": 5.018, "b": 7.582, "c": 10.391, "alpha": 91.49, "beta": 98.96, "gamma": 109.28}, "sites": [["Pb", "2i", -0.0114, 0.1072, 0.3231], ["Pb", "2i", 0.4004, 0.4626, 0.7613], ["Mn", "2i", 0.0983, 0.6955, -0.0015], ["Mn", "2i", 0.3034, 0.1055, 0.0065], ["Cr", "2i", 0.3115, 0.7348, 0.4511], ["O", "2i", 0.0509, 0.8268, 0.4353], ["O", "2i", 0.0548, 0.9066, 0.0958], ["O", "2i", 0.0792, 0.4859, 0.8963], ["O", "2i", 0.1906, 0.5146, 0.3946], ["O", "2i", 0.2412, 0.2867, 0.1091], ["O", "2i", 0.3295, 0.8904, 0.9028], ["O", "2i", 0.4528, 0.1525, 0.6347], ["O", "2i", 0.4546, 0.7618, 0.6088], ["O", "2i", 0.4677, 0.7283, 0.0897]], "relaxed_in": "r²SCAN+U (U = 1.7 eV on Mn and 1 eV on Cr)", "starting_structure": "a measured one from the Crystallography Open Database"}, "ground_state": {"method": "r²SCAN+U", "program": "dft", "energy_above_hull_meV_per_atom": 0}, "notes_on_the_results": {"notes": ["By their coarse meshes of k-points, the list's energies can be several meV off.", "The lowest orders that were compared lie within 1 meV per magnetic atom of each other, so in this method the crystal would order only below about 10 K, if at all, unless other pairs of spins couple more strongly.", "The magnetic order is undecided, since the lowest states are too close to rank with confidence. One of them has opposed spins and no net moment, and the values are for another.", "No state is clearly lower than this one, of those found from 36 collinear starts. The list's distances and energies, per Mn, are from rougher runs with fewer k-points, on the structure relaxed from parallel spins. With the two compared states relaxed and with the full k-points, the best other state lies 0.2 meV per Mn lower. That is so slight that parallel spins are shown by convention. The gap depends on the order: in r²SCAN+U and on the same k-points, another state, with opposed spins and no net moment, has a gap that is 0.27 eV wider. The list leaves out further states, from 0.0 up."]}}